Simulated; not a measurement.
{"formula": "Ag2GeF8", "space_group": "C2/m", "property": "infrared spectrum", "method": {"name": "r²SCAN+rVV10, from the harmonic vibrations at Γ and the Born charges, with those charges from Berry phases, and with the electronic permittivity in HSE06", "program": "dft", "known_error": "In our tests of r²SCAN on 200 measured infrared and Raman lines of 41 crystals, half of the frequencies were within 1.6% and nine in ten within 7%, soft ones worst, but no intensity was compared with a measurement; none of those tests was on a magnet."}, "notes": ["In our tests HSE06's electronic permittivity was 5% below the measured one in MnO, and 7 to 25% below PBEsol+U's in four oxides.", "By symmetry, the optical modes are 9Ag + 6Bg, seen in Raman spectra alone; and 6Au + 9Bu, seen in infrared spectra alone.", "Only a few kinds of bond are examined in naming a mode's motion, so it may also stretch others.", "The lines are at their harmonic, transverse frequencies. Stability away from Γ wasn't calculated. Intensities are areas, averaged over directions and for a mole of the formula as it's written. A relative one has the largest as 100, and is null where symmetry forbids the line. Brackets give the direction of the field that is absorbed. Only the main shares of the kinetic energy are given.", "The remaining notes are on the crystal's structure and ground state.", "Without a U, the gap in r²SCAN+rVV10 of a compound with moments on an open d shell can be several times too narrow.", "r²SCAN+rVV10 can choose the wrong magnetic order, or give one to a crystal that really has none."], "caution": "The crystal's structure or ground state is in some doubt; see the notes after the results.", "structure": {"cell": {"a": 8.814, "b": 7.048, "c": 4.594, "beta": 98.37}, "sites": [["Ag", "4i", 0.3567, 0, 0.7258], ["Ge", "2a", 0, 0, 0], ["F", "4i", 0.1196, 0, 0.708], ["F", "4i", 0.4113, 0, 0.2449], ["F", "8j", 0.1223, 0.1776, 0.1894]], "relaxed_in": "r²SCAN+rVV10", "starting_structure": "a calculated one from the Alexandria database"}, "values": {"infrared_active_lines": 15, "strongest_line_cm-1": 563, "its_intensity_km_per_mol": 761, "total_intensity_km_per_mol": 2944, "highest_polar_longitudinal_frequency_cm-1": 665, "lines": [{"frequency_cm-1": 42, "symmetry": "Bu (⊥ b)", "relative_intensity": 3, "raman_active": false, "kinetic_energy": "F 45%, Ag 35%, Ge 20%", "motion": "shifts GeF₆ groups"}, {"frequency_cm-1": 54, "symmetry": "Bg", "relative_intensity": null, "raman_active": true, "kinetic_energy": "F 71%, Ag 29%"}, {"frequency_cm-1": 99, "symmetry": "Bg", "relative_intensity": null, "raman_active": true, "kinetic_energy": "F 66%, Ag 34%", "motion": "turns GeF₆ groups"}, {"frequency_cm-1": 102, "symmetry": "Ag", "relative_intensity": null, "raman_active": true, "kinetic_energy": "Ag 61%, F 39%"}, {"frequency_cm-1": 119, "symmetry": "Ag", "relative_intensity": null, "raman_active": true, "kinetic_energy": "Ag 85%, F 15%"}, {"frequency_cm-1": 134, "symmetry": "Au (∥ b)", "relative_intensity": 0, "raman_active": false, "kinetic_energy": "F 88%"}, {"frequency_cm-1": 151, "symmetry": "Bu (⊥ b)", "relative_intensity": 11, "raman_active": false, "kinetic_energy": "F 53%, Ag 30%, Ge 17%"}, {"frequency_cm-1": 155, "symmetry": "Bg", "relative_intensity": null, "raman_active": true, "kinetic_energy": "F 99%"}, {"frequency_cm-1": 174, "symmetry": "Au (∥ b)", "relative_intensity": 23, "raman_active": false, "kinetic_energy": "F 58%, Ag 40%"}, {"frequency_cm-1": 196, "symmetry": "Bg", "relative_intensity": null, "raman_active": true, "kinetic_energy": "F 65%, Ag 35%", "motion": "turns GeF₆ groups"}, {"frequency_cm-1": 197, "symmetry": "Ag", "relative_intensity": null, "raman_active": true, "kinetic_energy": "F 70%, Ag 30%"}, {"frequency_cm-1": 199, "symmetry": "Au (∥ b)", "relative_intensity": 0, "raman_active": false, "kinetic_energy": "F 100%", "motion": "bends GeF₆ groups"}, {"frequency_cm-1": 251, "symmetry": "Au (∥ b)", "relative_intensity": 3, "raman_active": false, "kinetic_energy": "F 79%", "motion": "bends GeF₆ groups"}, {"frequency_cm-1": 256, "symmetry": "Bu (⊥ b)", "relative_intensity": 48, "raman_active": false, "kinetic_energy": "F 86%", "motion": "stretches Ag–F"}, {"frequency_cm-1": 281, "symmetry": "Bg", "relative_intensity": null, "raman_active": true, "kinetic_energy": "F 99%", "motion": "bends GeF₆ groups"}, {"frequency_cm-1": 296, "symmetry": "Bu (⊥ b)", "relative_intensity": 16, "raman_active": false, "kinetic_energy": "F 68%, Ge 29%", "motion": "bends GeF₆ groups"}, {"frequency_cm-1": 308, "symmetry": "Au (∥ b)", "relative_intensity": 14, "raman_active": false, "kinetic_energy": "F 68%, Ge 31%", "motion": "bends GeF₆ groups"}, {"frequency_cm-1": 314, "symmetry": "Ag", "relative_intensity": null, "raman_active": true, "kinetic_energy": "F 96%", "motion": "stretches Ag–F"}, {"frequency_cm-1": 324, "symmetry": "Bu (⊥ b)", "relative_intensity": 16, "raman_active": false, "kinetic_energy": "F 68%, Ge 31%", "motion": "bends GeF₆ groups"}, {"frequency_cm-1": 337, "symmetry": "Ag", "relative_intensity": null, "raman_active": true, "kinetic_energy": "F 99%", "motion": "bends GeF₆ groups"}, {"frequency_cm-1": 376, "symmetry": "Bu (⊥ b)", "relative_intensity": 25, "raman_active": false, "kinetic_energy": "F 73%, Ge 25%", "motion": "bends GeF₆ groups"}, {"frequency_cm-1": 394, "symmetry": "Ag", "relative_intensity": null, "raman_active": true, "kinetic_energy": "F 100%", "motion": "bends GeF₆ groups"}, {"frequency_cm-1": 438, "symmetry": "Ag", "relative_intensity": null, "raman_active": true, "kinetic_energy": "F 84%, Ag 16%", "motion": "stretches Ag–F"}, {"frequency_cm-1": 440, "symmetry": "Bu (⊥ b)", "relative_intensity": 14, "raman_active": false, "kinetic_energy": "F 77%, Ag 19%", "motion": "stretches Ag–F"}, {"frequency_cm-1": 463, "symmetry": "Ag", "relative_intensity": null, "raman_active": true, "kinetic_energy": "F 98%", "motion": "stretches Ge–F antisymmetrically"}, {"frequency_cm-1": 481, "symmetry": "Bg", "relative_intensity": null, "raman_active": true, "kinetic_energy": "F 100%", "motion": "stretches Ge–F antisymmetrically"}, {"frequency_cm-1": 563, "symmetry": "Bu (⊥ b)", "relative_intensity": 100, "raman_active": false, "kinetic_energy": "F 84%, Ge 16%", "motion": "stretches Ge–F antisymmetrically"}, {"frequency_cm-1": 588, "symmetry": "Au (∥ b)", "relative_intensity": 78, "raman_active": false, "kinetic_energy": "F 74%, Ge 26%", "motion": "stretches Ge–F antisymmetrically"}, {"frequency_cm-1": 588, "symmetry": "Bu (⊥ b)", "relative_intensity": 35, "raman_active": false, "kinetic_energy": "F 77%, Ge 23%", "motion": "stretches Ge–F antisymmetrically"}, {"frequency_cm-1": 633, "symmetry": "Ag", "relative_intensity": null, "raman_active": true, "kinetic_energy": "F 99%", "motion": "stretches Ge–F symmetrically"}]}, "ground_state": {"method": "r²SCAN+rVV10", "program": "dft", "energy_above_hull_meV_per_atom": 39, "magnetic_order": "antiferromagnetic"}, "notes_on_the_results": {"notes": ["The Born charges, as means over directions and each element's atoms, are 2.27 for Ag, 4.18 for Ge and −1.09 for F. A line's dipole needn't follow from the mean Born charges, since their principal values run from 3.39 to 4.99 for Ge and from −2.53 to −0.48 for F.", "The remaining notes are on the crystal's structure and ground state.", "The crystal's relaxation moved far from the starting structure.", "The crystal's strongest bonds, judged by their lengths, formed layers before its relaxation, and now form a three-dimensional network."]}, "run_times": {"this_property": ["r²SCAN+rVV10 finite-difference Γ-point phonons with their ground state, 2 runs (22 atoms, spin-polarised): 7.3 min (84 k-points) and 24 min (294 k-points) on 16 vCPUs (Intel Xeon).", "r²SCAN+rVV10 single point with Berry-phase polarisation, 21 runs (22 atoms, 6×6×6 k-mesh, spin-polarised): 20 s to 2.1 min each on 16 vCPUs, summing to 23 min.", "HSE06 single point (22 atoms, 36 k-points, spin-polarised): 67 s on 16 vCPUs (Intel Xeon).", "HSE06 DFPT permittivity and Born charges with their ground state (22 atoms, 36 k-points, further k-points of its own for the field's response, spin-polarised): 18 min on 32 vCPUs (AMD EPYC).", "Together these used 24 vCPU-hours."]}}